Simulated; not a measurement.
{"formula": "ZrAs", "space_group": "R3m", "property": "orbital make-up of the electronic states", "method": {"name": "r²SCAN, with Löwdin's projections of the states", "program": "our DFT code", "known_error": "In our tests on 61 crystals, our DFT code and VASP agreed within 0.05 eV on a centre and 1 point on a share nine times in ten, but another choice of orbitals often changes a share by 10 to 60% of itself, and typically moves a centre by 0.1 eV, or by 0.3 for an early metal's d and 0.7 for a metal's p."}, "notes": ["Our DFT code projects the states on free atoms' orbitals, made orthogonal by Löwdin's method, and our own script averages over energy, so counts and shares are approximate.", "A shell's centre is the mean energy of the middle 80% of its filled states, over all its element's atoms, and its marks are the means around their 10% and 90% points. Its count includes its share of the bonds, so a formally empty shell has one too.", "Energies are from the Fermi level, and states are counted down to −17 eV. A shell may have gaps between its marks, so its centre is a mean and needn't be a level. Weight in a distant band can pull a mark far out, and the centre too.", "Densities of states are of both spins, and are converged to about 5%, except beside narrow peaks and in dips. Those at the Fermi level are averaged over about 0.1 eV, so beside a steep edge they take in its tail.", "The rest of the states lies in shells that aren't named, such as most elements' outer s, or in no orbital, as between the atoms. Most metals' empty p shells aren't projected on, so their neighbours' counts and shares take in part of that weight."], "values": {"filled_shells": {"Zr 4d": {"electrons_per_atom": 3.1, "centre_eV": -3.0, "lower_mark_eV": null, "upper_mark_eV": -0.6}, "As 4s": {"electrons_per_atom": 1.5, "centre_eV": -11.69, "lower_mark_eV": -12.5, "upper_mark_eV": -10.3}, "As 4p": {"electrons_per_atom": 3.8, "centre_eV": -3.75, "lower_mark_eV": -5.4, "upper_mark_eV": -2.1}}, "states_at_the_fermi_level_per_eV_per_atom": 0.24, "mean_states_per_eV_per_atom_in_ranges_from_the_fermi_level": {"−1.5 to 0 eV": 0.34, "−0.3 to 0 eV": 0.18, "0 to 0.3 eV": 0.35, "0 to 1.5 eV": 0.64}, "shares_at_the_fermi_level_percent": {"Zr 4d": 89, "As 4p": 6, "As 4s": 1, "the rest": 5}, "states_at_the_fermi_level_per_eV_per_atom_of_its_element": {"Zr 4d": 0.42, "As 4s": 0.003, "As 4p": 0.026}}, "structure": {"cell": {"a": 3.784, "c": 19.82}, "sites": [["Zr", "3a", 0, 0, 0], ["Zr", "3a", 0, 0, 0.1767], ["As", "3a", 0, 0, 0.4205], ["As", "3a", 0, 0, 0.5892]], "relaxed_in": "r²SCAN", "starting_structure": "a calculated one from the Alexandria database"}, "ground_state": {"method": "r²SCAN", "program": "our DFT code", "energy_above_hull_meV_per_atom": 43, "magnetic_order": "none"}, "notes_on_the_results": {"notes": ["Part of Zr 4d lies far down, among the s bands, which pull its lower mark down to −7.9 eV, so that isn't given as a value.", "Within 1.5 eV of the Fermi level the density of states, per eV and atom and averaged over about 0.1 eV, is highest (0.94) at +0.95 eV. Within 1.5 eV of the Fermi level it is lowest (0.17) at −0.15 eV.", "The remaining notes are on the crystal's structure and ground state.", "The crystal lies 43 meV per atom above another structure of this formula, a measured one (COD 9008970) in space group P6_3/mmc."]}, "run_times": {"this_property": ["Our DFT code, r²SCAN single point with density of states (4 atoms, 11×11×11 k-mesh, 20×20×20 k-mesh for the density of states): 34 s on 16 vCPUs (Intel Xeon)."]}}